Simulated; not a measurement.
{"material": "amorphous SiO₂/largely crystalline HfO₂ with an oxide layer of B", "family": "dipole layers between amorphous silica and largely crystalline hafnia", "design": {"dopant": "B", "codopant": null, "share": 50}, "added_cations_1e14_per_cm2": {"B": 7.26}, "method": "Learned potentials made this structure. NEP89 quenched the two films, and PET-MAD relaxed them, and then, with every mass set to 25 u, melted the middle of the stack at 5000 K, held it at 3200 K for 4.5 ps, cooled it to 1400 K in 9 ps and then to 100 K, and relaxed it. r²SCAN at 500 eV (PAW, Γ point, dipole correction) then relaxed it for up to 12 steps, towards 0.12 eV/Å. Atoms tagged 0 stayed where the potentials put them, and those tagged 2 moved as one body. A threshold shift is the vacuum step of a blank, which is the same stack with a layer of HfO₂, less this stack's.", "check_against_measurements": "This method missed its check: for six elements, differences between mean shifts were 0.32 V off, where 0.25 was allowed and predicting no change gives 0.44. That supports a large change's direction, and not its size. The other quantities are unchecked. No measured shift was compared for B.", "limits": "There is no silicon channel, gate metal or fixed charge, and the layer was put at the interface by hand. The potentials have no explicit long-range electrostatics. PET-MAD's energies favour large dipoles more than r²SCAN's do, so it probably exaggerates differences between layers. The slab's free faces can set its gap.", "note": "This is one small glass. Its step scatters by about 0.8 V from glass to glass, so only the mean of many is a prediction. A state's shares are as the DFT code divides it among the atoms, and another division would give other shares.", "caution": "Some of these results are doubtful; see the notes after them.", "zero_of_the_shifts": "The blank only adds HfO₂ to HfO₂, which should shift nothing, yet its vacuum step lies 0.26 ± 0.05 V from that of the stack with no layer, for an unknown cause. So the zero of these shifts is unsure by about that much, and those from the blank were mostly more negative than the measured ones. This layer's mean shift is negative from the blank and positive from the stack with no layer, so the calculation doesn't show which way it moves a threshold.", "threshold_shift_of_all_cells_V": {"mean": -0.07, "standard_error": 0.08, "cells": 127, "mean_from_the_stack_with_no_layer": 0.189}, "r2SCAN": {"vacuum_step_hafnia_less_silica_eV": -1.078, "slab_gap_eV": 4.16, "highest_filled_state_shares": {"Si": 0.0, "O": 0.94, "Hf": 0.05, "B": 0.0}, "lowest_empty_state_shares": {"Si": 0.0, "O": 0.42, "Hf": 0.58, "B": 0.0}, "threshold_shift_V": -1.324, "largest_force_left_eV_per_angstrom": 0.098, "dopants": {"B": {"effective_coordination_number": 2.92, "oxygen_bond_angstrom": 1.367, "share_of_its_oxygens_on_Si": 0.38, "share_of_its_oxygens_on_Hf": 0.57}}, "Si_O_Si_bridges": 43, "oxygens_on_one_Si": 10, "O_O_bonds": 0}, "structure_from_the_learned_potentials": {"cell_angstrom": [10.5, 10.5, 29.0], "elements": "Si O O O O O Si Si Si O O Si O O O O Si O Si O O Si Si O O O Si O O Si O O Si Si O Si O Si O O Si Si Si O O O O O Si O O O O O O O O O Si O O O Si O Si O Si O O O Si O Hf Hf Hf O O O O O O O O O O O O Hf Hf Hf O O Hf Hf Hf O Hf Hf O Hf Hf O O O O O Hf O O O Hf Hf O Hf O O O Hf O Hf O O O O O O O O Hf O O O O O O Hf Hf Hf O Hf O O O O B O O B O O O O O O B B B O O O B B B O", "tags": "11100010111010010101100000010100011110001100100101010010101101101001010122221122211221111112112221212121112211112111221221111222221221212221112211111111111111111111", "positions_angstrom": [[9.204, 5.855, 11.299], [9.087, 5.028, 9.936], [4.298, 10.143, 10.056], [1.648, 9.165, 5.793], [3.771, 7.743, 5.415], [7.476, 1.032, 6.056], [1.375, 2.726, 13.07], [8.667, 5.42, 8.47], [7.851, 2.003, 14.437], [8.385, 0.494, 14.267], [4.493, 3.042, 11.274], [5.131, 8.196, 6.202], [10.153, 9.799, 12.574], [7.151, 5.95, 8.35], [3.136, 3.356, 7.359], [6.98, 3.622, 10.918], [9.757, 3.975, 6.447], [8.477, 4.863, 12.365], [4.71, 3.02, 7.331], [1.408, 1.2, 12.562], [1.688, 4.434, 9.466], [0.182, 9.459, 6.409], [2.316, 7.725, 6.112], [6.136, 0.165, 8.079], [9.752, 8.157, 6.072], [8.655, 4.036, 7.636], [6.038, 0.501, 6.519], [1.82, 9.617, 10.922], [9.465, 2.635, 5.642], [1.38, 4.865, 10.995], [4.958, 1.707, 6.393], [1.26, 6.576, 5.692], [10.224, 6.617, 6.257], [3.358, 9.116, 10.887], [4.884, 5.657, 17.364], [5.782, 2.658, 10.355], [9.598, 8.618, 14.751], [5.891, 5.716, 7.361], [1.317, 1.88, 8.66], [0.708, 3.971, 7.164], [5.875, 10.329, 9.662], [3.949, 4.259, 12.15], [0.189, 0.71, 8.819], [9.818, 6.382, 7.828], [7.649, 9.04, 12.857], [0.458, 9.828, 7.985], [9.933, 0.17, 5.694], [6.325, 1.152, 10.497], [9.016, 1.282, 6.41], [0.853, 3.558, 11.794], [6.062, 6.858, 6.187], [10.354, 0.598, 10.378], [9.345, 1.273, 8.03], [4.539, 5.926, 8.252], [3.515, 7.696, 10.077], [2.402, 7.455, 7.722], [8.479, 7.282, 11.167], [9.585, 5.311, 5.519], [0.708, 0.05, 11.644], [2.858, 5.265, 11.545], [4.741, 8.423, 7.773], [8.914, 2.674, 15.514], [8.951, 9.602, 13.651], [5.104, 2.772, 8.875], [7.187, 8.182, 11.583], [5.697, 9.625, 5.696], [1.774, 3.389, 8.229], [0.331, 6.042, 11.401], [5.662, 4.224, 6.761], [3.013, 3.357, 13.24], [3.788, 7.325, 8.529], [6.708, 9.07, 10.3], [4.348, 4.454, 23.145], [7.848, 9.707, 23.163], [6.098, 1.79, 22.048], [7.848, 0.675, 21.77], [2.228, 7.026, 19.89], [5.323, 7.805, 16.296], [6.1, 8.412, 23.532], [4.349, 3.201, 21.56], [7.852, 8.456, 21.578], [7.402, 3.688, 17.654], [4.183, 7.033, 13.67], [6.096, 5.601, 23.577], [6.095, 0.356, 23.584], [2.027, 1.71, 17.23], [4.796, 2.534, 17.6], [0.798, 7.765, 15.393], [4.283, 6.379, 19.285], [5.902, 3.783, 16.385], [6.095, 7.108, 19.97], [4.348, 0.674, 21.763], [0.748, 5.337, 19.53], [0.08, 4.34, 15.964], [4.348, 9.708, 23.16], [0.848, 0.675, 21.764], [0.848, 4.456, 23.15], [7.602, 3.878, 19.59], [4.351, 8.454, 21.576], [3.697, 1.167, 16.574], [7.847, 4.454, 23.148], [8.349, 1.108, 17.303], [2.598, 0.358, 23.581], [6.43, 2.311, 15.141], [6.759, 9.537, 18.823], [3.966, 8.015, 18.228], [2.6, 7.044, 22.057], [9.595, 3.162, 23.523], [9.538, 1.692, 19.903], [10.188, 2.652, 17.398], [4.295, 3.18, 19.492], [0.718, 8.546, 19.242], [9.601, 8.414, 23.533], [7.817, 7.969, 19.275], [6.618, 5.83, 15.86], [0.813, 8.022, 17.336], [7.849, 5.93, 21.765], [9.598, 1.793, 22.052], [6.448, 2.001, 19.848], [9.6, 7.045, 22.058], [2.6, 5.603, 23.578], [1.351, 10.343, 19.034], [9.288, 9.448, 19.29], [9.871, 7.014, 19.867], [2.644, 2.054, 19.932], [2.6, 3.162, 23.516], [0.844, 3.202, 21.566], [9.599, 0.357, 23.585], [2.598, 1.791, 22.046], [7.848, 3.202, 21.563], [3.538, 1.59, 14.663], [9.598, 5.602, 23.578], [0.85, 5.927, 21.764], [7.864, 6.9, 17.593], [0.849, 8.453, 21.576], [7.948, 0.555, 19.153], [0.848, 9.709, 23.159], [6.099, 7.045, 22.056], [6.097, 3.16, 23.517], [0.928, 1.679, 18.909], [8.944, 5.463, 15.99], [0.888, 5.898, 15.01], [4.35, 5.927, 21.759], [2.598, 8.415, 23.53], [9.101, 2.111, 16.799], [3.025, 4.686, 19.402], [4.175, 3.841, 15.248], [3.635, 2.913, 14.487], [5.992, 7.201, 12.059], [4.162, 9.813, 16.719], [3.767, 8.981, 12.439], [0.806, 3.071, 14.488], [5.155, 5.118, 12.755], [5.719, 4.633, 19.674], [7.736, 3.726, 12.077], [3.416, 8.179, 13.514], [7.91, 6.091, 16.516], [0.91, 4.97, 17.661], [9.487, 4.485, 19.698], [7.811, 2.694, 12.969], [5.548, 6.507, 16.531], [5.127, 6.514, 12.839], [4.473, 8.561, 17.121], [2.383, 8.431, 14.346]]}, "structure_after_r2SCAN": {"cell_angstrom": [10.5, 10.5, 29.0], "elements": "Si O O O O O Si Si Si O O Si O O O O Si O Si O O Si Si O O O Si O O Si O O Si Si O Si O Si O O Si Si Si O O O O O Si O O O O O O O O O Si O O O Si O Si O Si O O O Si O Hf Hf Hf O O O O O O O O O O O O Hf Hf Hf O O Hf Hf Hf O Hf Hf O Hf Hf O O O O O Hf O O O Hf Hf O Hf O O O Hf O Hf O O O O O O O O Hf O O O O O O Hf Hf Hf O Hf O O O O B O O B O O O O O O B B B O O O B B B O", "tags": "11100010111010010101100000010100011110001100100101010010101101101001010122221122211221111112112221212121112211112111221221111222221221212221112211111111111111111111", "positions_angstrom": [[9.254, 5.795, 11.281], [9.127, 4.984, 9.911], [4.348, 10.093, 10.077], [1.648, 9.165, 5.793], [3.771, 7.743, 5.415], [7.476, 1.032, 6.056], [1.469, 2.592, 13.04], [8.667, 5.42, 8.47], [7.986, 1.853, 14.372], [8.534, 0.358, 14.182], [4.562, 3.0, 11.275], [5.131, 8.196, 6.202], [10.234, 9.621, 12.512], [7.151, 5.95, 8.35], [3.136, 3.356, 7.359], [7.043, 3.56, 10.919], [9.757, 3.975, 6.447], [8.542, 4.799, 12.347], [4.71, 3.02, 7.331], [1.469, 1.083, 12.496], [1.724, 4.41, 9.484], [0.182, 9.459, 6.409], [2.316, 7.725, 6.112], [6.136, 0.165, 8.079], [9.752, 8.157, 6.072], [8.655, 4.036, 7.636], [6.038, 0.501, 6.519], [1.855, 9.553, 10.841], [9.465, 2.635, 5.642], [1.438, 4.798, 11.025], [4.958, 1.707, 6.393], [1.26, 6.576, 5.692], [10.224, 6.617, 6.257], [3.391, 9.066, 10.886], [5.016, 5.382, 17.324], [5.831, 2.628, 10.336], [9.66, 8.417, 14.686], [5.891, 5.716, 7.361], [1.317, 1.88, 8.66], [0.708, 3.971, 7.164], [5.913, 10.292, 9.657], [4.012, 4.185, 12.186], [0.189, 0.71, 8.819], [9.818, 6.382, 7.828], [7.703, 8.918, 12.832], [0.458, 9.828, 7.985], [9.933, 0.17, 5.694], [6.367, 1.12, 10.474], [9.016, 1.282, 6.41], [0.925, 3.478, 11.809], [6.062, 6.858, 6.187], [10.359, 0.552, 10.374], [9.345, 1.273, 8.03], [4.539, 5.926, 8.252], [3.545, 7.647, 10.084], [2.402, 7.455, 7.722], [8.519, 7.211, 11.108], [9.585, 5.311, 5.519], [0.74, -0.053, 11.596], [2.912, 5.186, 11.587], [4.741, 8.423, 7.773], [9.034, 2.482, 15.481], [9.041, 9.434, 13.604], [5.104, 2.772, 8.875], [7.227, 8.105, 11.537], [5.697, 9.625, 5.696], [1.774, 3.389, 8.229], [0.378, 5.97, 11.409], [5.662, 4.224, 6.761], [3.095, 3.211, 13.228], [3.788, 7.325, 8.529], [6.765, 9.03, 10.269], [4.462, 4.082, 23.098], [7.962, 9.335, 23.116], [6.212, 1.418, 22.002], [7.962, 0.303, 21.724], [2.342, 6.69, 19.84], [5.493, 7.548, 16.296], [6.214, 8.04, 23.486], [4.463, 2.829, 21.513], [7.966, 8.084, 21.531], [7.535, 3.395, 17.606], [4.28, 6.993, 13.67], [6.21, 5.23, 23.531], [6.209, -0.016, 23.538], [2.149, 1.318, 17.162], [4.907, 2.235, 17.536], [0.861, 7.552, 15.348], [4.397, 6.061, 19.24], [6.017, 3.524, 16.372], [6.216, 6.752, 19.923], [4.462, 0.302, 21.716], [0.864, 5.003, 19.5], [0.193, 4.129, 15.932], [4.462, 9.337, 23.113], [0.962, 0.303, 21.717], [0.962, 4.084, 23.104], [7.721, 3.523, 19.555], [4.464, 8.082, 21.53], [3.834, 0.882, 16.484], [7.961, 4.082, 23.102], [8.51, 0.818, 17.212], [2.712, -0.014, 23.534], [6.552, 2.117, 15.059], [6.877, 9.21, 18.778], [4.114, 7.729, 18.215], [2.714, 6.672, 22.011], [9.709, 2.79, 23.477], [9.644, 1.358, 19.838], [10.341, 2.374, 17.342], [4.402, 2.836, 19.449], [0.828, 8.218, 19.206], [9.715, 8.043, 23.487], [7.925, 7.65, 19.254], [6.741, 5.561, 15.816], [0.91, 7.754, 17.282], [7.963, 5.558, 21.718], [9.711, 1.421, 22.006], [6.58, 1.646, 19.784], [9.714, 6.674, 22.012], [2.714, 5.231, 23.531], [1.445, 10.019, 19.023], [9.401, 9.122, 19.252], [9.985, 6.676, 19.826], [2.761, 1.7, 19.88], [2.713, 2.791, 23.469], [0.958, 2.83, 21.52], [9.713, -0.014, 23.538], [2.712, 1.42, 22.0], [7.962, 2.831, 21.516], [3.639, 1.376, 14.577], [9.712, 5.231, 23.532], [0.964, 5.555, 21.717], [7.984, 6.599, 17.566], [0.962, 8.081, 21.53], [8.08, 0.229, 19.049], [0.962, 9.337, 23.112], [6.213, 6.673, 22.01], [6.211, 2.788, 23.471], [1.054, 1.352, 18.854], [9.073, 5.257, 15.899], [1.028, 5.688, 14.981], [4.464, 5.556, 21.713], [2.712, 8.043, 23.484], [9.248, 1.853, 16.739], [3.144, 4.341, 19.341], [4.276, 3.613, 15.234], [3.736, 2.704, 14.453], [6.019, 7.128, 11.981], [4.333, 9.547, 16.704], [3.768, 8.922, 12.44], [0.928, 2.862, 14.48], [5.215, 5.06, 12.771], [5.833, 4.279, 19.629], [7.831, 3.644, 12.06], [3.466, 8.102, 13.516], [8.024, 5.833, 16.46], [1.034, 4.698, 17.623], [9.61, 4.143, 19.67], [7.972, 2.599, 12.927], [5.688, 6.242, 16.503], [5.191, 6.457, 12.818], [4.636, 8.294, 17.12], [2.429, 8.315, 14.352]]}, "notes_on_the_results": {"known_limit": "The melt's height was fixed by an assumed volume for each oxide, mostly near its crystal's, so the added thickness largely repeats that input, and says little about which volumes suit a glass. Also, the blank's own HfO₂ opens about two Si–O–Si bridges a cell, and leaves about four more oxygens on one Si, so a gain in bridges against the blank needn't mean that a layer makes any. "}, "run_times": ["melt and quench of 2 cells with the learned potential PET-MAD, 64 runs (164 atoms): 2,351 to 4,803 s each on 4 vCPUs (AMD EPYC, Intel Xeon).", "r²SCAN relaxation, 128 runs (164 atoms): 96 to 655 s each on 16 vCPUs (AMD EPYC, Intel Xeon).", "HSE06 single point, 4 runs (164 atoms): 414 to 902 s each on 16 vCPUs (AMD EPYC, Intel Xeon)."]}